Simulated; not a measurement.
{"material": "amorphous Hf₀.₉Sc₀.₁O₁.₉₅ on monolayer MoS₂", "family": "amorphous insulators on monolayer channels", "design": {"channel": "MoS2", "host": "Hf", "guest": "Sc", "share": 0.1, "nitrogen": 0}, "what": "one cell of amorphous Hf₀.₉Sc₀.₁O₁.₉₅", "formula": "Hf32Sc4O70", "method": "Quenched from the melt with the learned potential PET-MAD, which also gave the vibrations, and relaxed with its cell in r²SCAN (our DFT code). The gap with vibrations is from one snapshot, so its difference from the gap at rest is noisy. A gap is at Γ. It passes over one filled level for every 20 anions, and up to as many empty ones that are spread over fewer than ten atoms. The optical permittivity is from r²SCAN in VASP.", "check_against_measurements": {"summary": "This method failed its check, against 20 barriers for holes by photoemission on MoS₂ and WS₂ of one or more layers. A change of insulator was 1.31 eV off (root mean square), where 0.5 was allowed and predicting no change gives 1.28. The values were 1.0 eV off, and the worst, one each of TiO₂ and ZnO, 2.5 eV. Three changes of channel on silica were 0.95 eV off, against 0.57. Six conduction edges by internal photoemission were from 0.4 eV too low to 1.4 eV too high. These figures are from before hydrogen was tethered to the anions in the melt. The channel's gap, which the barrier for electrons subtracts, is unchecked, as are the density, the permittivity and the bonds.", "properties": {}}, "caveats": ["By our own rule, a cell is partly crystallised if its cations' strongest Bragg peak is over half a perfect crystal's. Glassy ones have 0.15 to 0.4 of it, and some lie between.", "The hybrid's gaps of these glasses can miss those of real films by about 2 eV either way. Silica's is 9.9 eV against a measured 8.9 (Afanas'ev and Stesmans, 2000)."], "quench_ps": 13.8, "partly_crystallised": false, "density_g_cm3": 8.564, "optical_permittivity_zz": 4.155, "gap_ev": {"r2scan": 4.623, "hse06": 5.725, "dielectric_dependent_pbe0": 6.394, "dielectric_dependent_pbe0_with_vibrations": 5.83}, "cations": {"Hf": {"anions_around": 6.312, "median_bond_angstrom": 2.105}, "Sc": {"anions_around": 6.5, "median_bond_angstrom": 2.13}}, "largest_force_left_ev_angstrom": 0.056, "structure_from_learned_potential": {"lattice_angstrom": [[11.138, 0.0, 0.0], [0.0, 11.138, 0.0], [0.0, 0.0, 11.138]], "sites_fractional": [["O", 0.3353, 0.812, 0.163], ["O", 0.3044, 0.3875, 0.412], ["O", 0.1097, 0.2868, 0.9211], ["O", 0.5029, 0.5768, 0.0027], ["O", 0.3714, 0.7293, 0.4953], ["O", 0.5653, 0.6498, 0.334], ["Hf", 0.2752, 0.427, 0.5942], ["Hf", 0.9639, 0.941, 0.4068], ["Hf", 0.706, 0.705, 0.4233], ["Hf", 0.1837, 0.3948, 0.0554], ["Hf", 0.4451, 0.4771, 0.8605], ["Hf", 0.4307, 0.7827, 0.3247], ["Hf", 0.5314, 0.1818, 0.8297], ["O", 0.1786, 0.1559, 0.3643], ["O", 0.1838, 0.5759, 0.1247], ["O", 0.3042, 0.9589, 0.6287], ["Hf", 0.7922, 0.9768, 0.8521], ["O", 0.3694, 0.1093, 0.8734], ["O", 0.5269, 0.0208, 0.7318], ["Hf", 0.6747, 0.2867, 0.2448], ["O", 0.0167, 0.4132, 0.438], ["O", 0.8924, 0.3168, 0.8416], ["Sc", 0.6858, 0.5093, 0.0465], ["Hf", 0.2291, 0.1104, 0.5339], ["O", 0.187, 0.2668, 0.6083], ["O", 0.2992, 0.7316, 0.8995], ["O", 0.1285, 0.4618, 0.7182], ["O", 0.8313, 0.5803, 0.4189], ["O", 0.7661, 0.577, 0.8932], ["Sc", 0.8554, 0.736, 0.9544], ["Sc", 0.3414, 0.6569, 0.057], ["Hf", 0.0109, 0.6119, 0.4889], ["O", 0.5807, 0.8748, 0.2236], ["Hf", 0.956, 0.9757, 0.1074], ["O", 0.0294, 0.6386, 0.9266], ["O", 0.465, 0.8058, 0.7089], ["O", 0.9569, 0.8945, 0.8743], ["O", 0.5322, 0.3373, 0.9206], ["Hf", 0.2013, 0.5124, 0.3113], ["O", 0.4969, 0.2893, 0.3022], ["O", 0.044, 0.7827, 0.4612], ["O", 0.6506, 0.0646, 0.4942], ["O", 0.3714, 0.0776, 0.2125], ["Hf", 0.2439, 0.9594, 0.2102], ["O", 0.5692, 0.5375, 0.7395], ["O", 0.8167, 0.6171, 0.108], ["O", 0.843, 0.9735, 0.2507], ["Hf", 0.0686, 0.9412, 0.7436], ["O", 0.2681, 0.2339, 0.0748], ["O", 0.0881, 0.9821, 0.5524], ["Hf", 0.6052, 0.9733, 0.0712], ["O", 0.4785, 0.9026, 0.9763], ["O", 0.8415, 0.3203, 0.3117], ["Hf", 0.4733, 0.4781, 0.3173], ["O", 0.4223, 0.3436, 0.7023], ["O", 0.7471, 0.3271, 0.0766], ["O", 0.0683, 0.95, 0.2675], ["O", 0.3355, 0.5684, 0.7078], ["O", 0.7994, 0.8565, 0.4303], ["O", 0.402, 0.1264, 0.5013], ["Hf", 0.1674, 0.6284, 0.8144], ["O", 0.0925, 0.1228, 0.7697], ["O", 0.6815, 0.3063, 0.4675], ["O", 0.1434, 0.35, 0.24], ["O", 0.8573, 0.0302, 0.6913], ["O", 0.486, 0.491, 0.5077], ["Hf", 0.6814, 0.9786, 0.3377], ["Hf", 0.3226, 0.246, 0.2578], ["Hf", 0.3807, 0.9069, 0.8302], ["Hf", 0.8383, 0.4053, 0.4785], ["O", 0.7437, 0.4647, 0.6243], ["O", 0.6233, 0.4591, 0.2177], ["Hf", 0.036, 0.3014, 0.7413], ["Sc", 0.2151, 0.8172, 0.5303], ["O", 0.9063, 0.285, 0.6045], ["Hf", 0.998, 0.6138, 0.1238], ["O", 0.9989, 0.4287, 0.0719], ["Hf", 0.9063, 0.2761, 0.012], ["O", 0.6527, 0.2258, 0.6957], ["O", 0.5572, 0.8668, 0.442], ["O", 0.3507, 0.618, 0.2885], ["Hf", 0.5871, 0.3794, 0.6147], ["O", 0.9222, 0.6212, 0.6444], ["O", 0.3455, 0.4226, 0.1858], ["Hf", 0.4728, 0.6565, 0.6217], ["O", 0.2056, 0.9486, 0.8562], ["O", 0.9089, 0.1153, 0.4375], ["O", 0.8902, 0.0914, 0.9719], ["O", 0.9778, 0.1779, 0.164], ["O", 0.042, 0.6053, 0.2996], ["O", 0.2737, 0.4948, 0.9279], ["O", 0.975, 0.7943, 0.0981], ["Hf", 0.7851, 0.1496, 0.5826], ["O", 0.7631, 0.7982, 0.7997], ["O", 0.6532, 0.6915, 0.5867], ["O", 0.7583, 0.8934, 0.0227], ["Hf", 0.7606, 0.6231, 0.7239], ["Hf", 0.4829, 0.9823, 0.5673], ["Hf", 0.2009, 0.1239, 0.9344], ["O", 0.1399, 0.7701, 0.6987], ["O", 0.6465, 0.107, 0.206], ["O", 0.2918, 0.9041, 0.3807], ["O", 0.6494, 0.0865, 0.9267], ["O", 0.1391, 0.0168, 0.0658], ["O", 0.1885, 0.5726, 0.4968], ["Hf", 0.0125, 0.2473, 0.3215]]}, "structure_after_r2scan": {"lattice_angstrom": [[10.936, -0.027, 0.122], [-0.027, 11.328, -0.106], [0.122, -0.106, 10.977]], "sites_fractional": [["O", 0.3312, 0.81, 0.1687], ["O", 0.3045, 0.3848, 0.4062], ["O", 0.1033, 0.2801, 0.9195], ["O", 0.4948, 0.5789, 0.0051], ["O", 0.3683, 0.7335, 0.4996], ["O", 0.5634, 0.6498, 0.3368], ["Hf", 0.2802, 0.4253, 0.5908], ["Hf", 0.9713, 0.9356, 0.4032], ["Hf", 0.7135, 0.7011, 0.4149], ["Hf", 0.1752, 0.3924, 0.05], ["Hf", 0.4387, 0.4852, 0.8571], ["Hf", 0.4301, 0.7834, 0.3294], ["Hf", 0.5414, 0.2004, 0.8249], ["O", 0.2052, 0.1421, 0.3491], ["O", 0.1728, 0.5657, 0.1267], ["O", 0.3258, 0.9545, 0.6386], ["Hf", 0.7627, 0.9766, 0.8611], ["O", 0.3739, 0.1406, 0.8312], ["O", 0.635, 0.0316, 0.721], ["Hf", 0.6725, 0.2865, 0.2487], ["O", 0.0232, 0.408, 0.4275], ["O", 0.885, 0.2943, 0.8365], ["Sc", 0.6728, 0.4951, 0.0409], ["Hf", 0.254, 0.1006, 0.5293], ["O", 0.1982, 0.2577, 0.598], ["O", 0.2803, 0.7157, 0.9137], ["O", 0.1265, 0.4496, 0.7165], ["O", 0.8369, 0.5765, 0.431], ["O", 0.7562, 0.5824, 0.8976], ["Sc", 0.8164, 0.7462, 0.9779], ["Sc", 0.3328, 0.6438, 0.0778], ["Hf", 0.0146, 0.6177, 0.4929], ["O", 0.5654, 0.8821, 0.2245], ["Hf", 0.9678, 0.9753, 0.0945], ["O", 0.0231, 0.6291, 0.934], ["O", 0.4847, 0.8183, 0.7133], ["O", 0.945, 0.9019, 0.9002], ["O", 0.5479, 0.3558, 0.9133], ["Hf", 0.1916, 0.5027, 0.311], ["O", 0.4908, 0.2872, 0.2945], ["O", 0.049, 0.784, 0.4714], ["O", 0.6753, 0.0705, 0.4815], ["O", 0.3936, 0.0775, 0.1769], ["Hf", 0.253, 0.9651, 0.2105], ["O", 0.5695, 0.5503, 0.7383], ["O", 0.7989, 0.6124, 0.1181], ["O", 0.8525, 0.9767, 0.2448], ["Hf", 0.0483, 0.9458, 0.7502], ["O", 0.2819, 0.2419, 0.0557], ["O", 0.1047, 0.9798, 0.5572], ["Hf", 0.5493, 0.9946, 0.0785], ["O", 0.4305, 0.9265, 0.963], ["O", 0.8417, 0.2917, 0.3247], ["Hf", 0.4695, 0.4782, 0.3203], ["O", 0.4232, 0.3585, 0.7023], ["O", 0.7459, 0.3226, 0.0793], ["O", 0.0775, 0.9364, 0.2602], ["O", 0.3327, 0.5798, 0.7115], ["O", 0.8064, 0.8501, 0.4186], ["O", 0.432, 0.1178, 0.5266], ["Hf", 0.1477, 0.6179, 0.8074], ["O", 0.0913, 0.1212, 0.7674], ["O", 0.6592, 0.3642, 0.4416], ["O", 0.1463, 0.3382, 0.2339], ["O", 0.8759, 0.0168, 0.7013], ["O", 0.466, 0.5022, 0.5148], ["Hf", 0.6878, 0.977, 0.3253], ["Hf", 0.3262, 0.2473, 0.2372], ["Hf", 0.3397, 0.8596, 0.829], ["Hf", 0.8429, 0.4005, 0.4774], ["O", 0.7595, 0.4639, 0.6342], ["O", 0.6174, 0.4561, 0.2131], ["Hf", 0.0356, 0.2905, 0.7345], ["Sc", 0.2189, 0.8288, 0.5398], ["O", 0.9044, 0.2747, 0.597], ["Hf", 0.9835, 0.6115, 0.1224], ["O", 0.9883, 0.4241, 0.0742], ["Hf", 0.9046, 0.2653, 0.0116], ["O", 0.6521, 0.2464, 0.6778], ["O", 0.565, 0.8675, 0.45], ["O", 0.3451, 0.6177, 0.2878], ["Hf", 0.5904, 0.4004, 0.6119], ["O", 0.9478, 0.6253, 0.6664], ["O", 0.3451, 0.4274, 0.1807], ["Hf", 0.4752, 0.6644, 0.6217], ["O", 0.1949, 0.9586, 0.8563], ["O", 0.9358, 0.1048, 0.4428], ["O", 0.8666, 0.0876, 0.9813], ["O", 0.9861, 0.172, 0.1602], ["O", 0.038, 0.6078, 0.3019], ["O", 0.2634, 0.4884, 0.9207], ["O", 0.9531, 0.7906, 0.1034], ["Hf", 0.7873, 0.1335, 0.6046], ["O", 0.767, 0.7963, 0.7988], ["O", 0.6618, 0.6852, 0.582], ["O", 0.7029, 0.8916, 0.0141], ["Hf", 0.77, 0.6279, 0.7286], ["Hf", 0.5148, 0.9756, 0.5908], ["Hf", 0.2144, 0.1294, 0.9207], ["O", 0.1532, 0.7799, 0.7136], ["O", 0.6453, 0.1091, 0.211], ["O", 0.3029, 0.9188, 0.3855], ["O", 0.6218, 0.1006, 0.9454], ["O", 0.1525, 0.0256, 0.0658], ["O", 0.1873, 0.5657, 0.4999], ["Hf", 0.0179, 0.2318, 0.3245]]}, "run_times": ["r²SCAN and HSE06 on the channel in our DFT code, 2 runs (3 to 12 atoms): 8 to 30 s each on 16 vCPUs (AMD EPYC, Intel Xeon).", "melt, quench and vibrations of the glass with PET-MAD, 6 runs (106 atoms): 2,211 to 2,326 s each on 4 vCPUs (AMD EPYC).", "r²SCAN relaxation of the glass in our DFT code, 6 runs (106 atoms): 157 to 809 s each on 16 vCPUs (AMD EPYC, Intel Xeon).", "levels of the glass in our DFT code, once with HSE06 and twice with dielectric-dependent PBE0, 6 runs (106 atoms): 526 to 819 s each on 16 vCPUs (AMD EPYC, Intel Xeon).", "melt and quench of the film with PET-MAD, 16 runs (124 atoms): 1,875 to 2,293 s each on 4 vCPUs (AMD EPYC).", "relaxation of the sheet on the film with PET-MAD and D3, 16 runs (160 atoms): 448 to 923 s each on 4 vCPUs (AMD EPYC).", "r²SCAN+rVV10 relaxation of the stack in our DFT code, 16 runs (160 atoms): 98 to 421 s each on 16 vCPUs (AMD EPYC, Intel Xeon)."]}